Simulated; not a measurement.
{"fragment": "CH", "formula": "CH", "face": "Ni(111)", "about": "Part of a network of reactions for the thermal atomic layer deposition of Ni on itself. The slab was cut from the crystal at rev-vdW-DF2's lattice (a = 3.497 Å), and is 6.1 Å thick, with its lowest 50% of atoms held. It's a magnet in rev-vdW-DF2, with up to 0.7 μB on an atom, and the learned potentials that proposed its structures take no spin. In rev-vdW-DF2's tests of this slab with Cl, CO and an adatom, a finer k-mesh than the energies' moved an energy of adsorption by up to 0.01 eV (0.8%), a wider cell (where the site was the same) by 0.007 eV (0.4%), and more held layers by 0.01 eV (0.6%), where the percentages are of those energies' mean size. r²SCAN+rVV10 makes the clean slab a stronger magnet than rev-vdW-DF2 does (0.81 μB an atom against 0.65), and can stand apart on it: counted from CH₄ and H₂, it puts a C atom 0.48 eV higher, against at most 0.13 on the pure metals without spin.", "method": "Plane-wave PAW DFT. rev-vdW-DF2 made the structures and vibrations, from starts that learned potentials proposed, and r²SCAN+rVV10, optB88-vdW and RPBE are single points on those structures. optB88-vdW is close kin to rev-vdW-DF2, so their agreement shows little, and RPBE has no dispersion, so it binds large fragments too weakly. A star marks what is adsorbed. Each fragment is alone in its cell on a clean face, where a film that grows is crowded and rough. Energies are electronic, with no zero-point energy unless they say so. The slab is Ni64, with its lowest 32 atoms held, in a cell of 0.85 nm² by 22.5 Å, with a dipole correction. Its k-mesh is 2×2 shifted for structures and 3×3 shifted for energies, which are extrapolated from a Gaussian smearing of 0.2 eV. Each energy had a search for lower electronic states. rev-vdW-DF2's also tested for a magnet, and the other methods have spin only where it found one. Free molecules and solids were relaxed in rev-vdW-DF2 too, in cells and meshes of their own, and each method has one cutoff for them and the slab. Atoms count as bonded within 1.22 times the sum of their covalent radii plus 0.1 Å, and hollows of different stacking aren't told apart. Wavenumbers are with the slab held still, so by the reduced mass the stretch of a bond to one of its atoms is too low, by up to about half where that atom is much the lighter.", "search": "The learned potential PET-MAD relaxed 32 starts, which were made by docking it at random sites. It then tried 16 changes to the lowest. Another learned potential relaxed 48 more starts. DFT relaxed 2 of the proposed structures.", "known_errors": ["Against 9 binding energies of H, O and small molecules on Ru, Rh and Ir, derived from measurements, the mean absolute error was 0.33 eV (29% of the mean size) in rev-vdW-DF2, 0.49 (43%) in r²SCAN+rVV10, 0.33 (29%) in optB88-vdW and 0.29 (25%) in RPBE. In rev-vdW-DF2, all of them were too strong. RPBE's error is mostly that of NH₃ and two alkanes, which it binds too weakly or not at all. In rev-vdW-DF2, 7 differences between them of over 0.2 eV (0.61 on average) were 25% off, and 100% had the right sign. So rev-vdW-DF2 missed our pass mark (0.2 eV and 25%, with differences under 50% off and 85% right in sign). Trends between faces are barely tested. No measured case had a halogen, a precursor or a large ligand, or was on Mo or a compound.", "A random 75 early fragments were searched again, about three times as hard and from another seed. In rev-vdW-DF2 that found a state over 0.1 eV lower (3% of a mean formation energy) in 6 of them, by at most 0.8 eV. The larger ones among them had had about 50 to 65 starts on PET-MAD, where later ones have 112."], "formation_energy_eV": {"reaction": "CH4(g) → CH* + 1.5 H2(g)", "rev-vdW-DF2": 1.0, "r²SCAN+rVV10": 1.22, "optB88-vdW": 1.03, "RPBE": 1.43, "range": "0.43 eV, 37% of their mean size (0.22 eV without RPBE)", "signs": "agree"}, "in_rev-vdW-DF2": {"bonded": "C to 3 Ni", "bonds_to_the_slab_Å": {"C1–Ni(s)": [1.83, 1.83, 1.84]}, "own_bonds_Å": {"C1–H2": 1.1}, "bader_charge_e": -0.39, "bader_charges_e": {"C1": -0.48, "H2": 0.09}, "work_function_eV": {"clean": 5.33, "with_it": 5.15}, "d_band_centre_of_the_bonded_atoms_when_clean_eV": -1.46, "moment_of_the_cell_μB": {"clean": 41.45, "with_it": 39.82}, "largest_move_of_a_slab_atom_Å": 0.09, "wavenumbers_cm-1": "414 423 616 656 665 2982", "poses_and_their_eV_above_it_on_the_structures_mesh": [["C to 3 Ni", 0.0], ["C to 3 Ni", 0.03]], "structure_Å": "C1 0.00 0.00 1.22; H2 0.01 -0.01 2.32; Ni(s) -0.01 -1.44 0.09; Ni(s) -1.25 0.72 0.09; Ni(s) 1.24 0.73 0.09"}, "run_times": ["a search for a fragment's poses with the learned potential PET-MAD (66 atoms): 56 s on 16 vCPUs (AMD EPYC).", "relaxations with a learned potential, and not DFT (66 atoms): 5 s on one shared H100.", "rev-vdW-DF2 relaxation of a slab, 3 runs (64 to 66 atoms): 78 to 144 s each on 16 vCPUs (AMD EPYC).", "rev-vdW-DF2 single point on a slab, with a search for lower electronic states, 3 runs (64 to 66 atoms): 134 to 168 s each on 16 vCPUs (AMD EPYC, Intel Xeon).", "r²SCAN+rVV10 single point on a slab, with a search for lower electronic states, 2 runs (64 to 66 atoms): 550 to 782 s each on 16 vCPUs (Intel Xeon).", "optB88-vdW single point on a slab, with a search for lower electronic states, 2 runs (64 to 66 atoms): 158 to 162 s each on 16 vCPUs (AMD EPYC).", "RPBE single point on a slab, with a search for lower electronic states, 2 runs (64 to 66 atoms): 132 to 316 s each on 16 vCPUs (AMD EPYC, Intel Xeon).", "rev-vdW-DF2 force constants of an adsorbate by finite differences in the DFT code (66 atoms): 220 s on 16 vCPUs (AMD EPYC)."]}